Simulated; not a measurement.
{"formula": "MgGaAlTe4", "space_group": "I-4", "property": "relaxed structure and formation energy", "method": {"name": "r²SCAN+rVV10", "program": "dft", "known_error": "On compounds with a large volume per atom in our tests, it missed measured formation enthalpies by 0.06 eV per atom and volumes by 1.7% on average. Its competing phases and elements may have used one too. Put on one zero, their energies agreed within 0.13 meV per atom in nine of ten, but about one magnetic run in fifty ended in another state."}, "notes": ["A learned potential took the relaxation's first steps, and DFT finished it. No distortion of lower symmetry was looked for, except any that an order of spins or orbitals brings, so the crystal may be unstable against one.", "The values with spin–orbit coupling rest on a further run, with no atom moved. All the others leave it out.", "The hull is built from a list of measured and predicted phases of these elements, in the same method. Most of those were relaxed by a learned potential and then loosely by DFT, which in a few left the potential's cell as it was.", "Our list of phases has no other structure of this formula, so none was compared.", "The gap in r²SCAN+rVV10 is typically 20 to 30% too narrow, by our tests.", "With spin–orbit coupling a gap in r²SCAN+rVV10 is usually too narrow, so it needn't be nearer the real one than the gap without."], "values": {"formation_energy_eV_per_atom": -0.629, "energy_above_hull_meV_per_atom": 2, "cohesive_energy_eV_per_atom": 3.29, "band_gap_eV": 1.78, "gap_is_direct": false, "least_direct_gap_eV": 2.26, "density_g_per_cm3": 4.66, "volume_Å3_per_atom": 32.13, "magnetic_order": "none", "formation_energy_with_spin_orbit_eV_per_atom": -0.62, "band_gap_with_spin_orbit_eV": 1.53, "least_direct_gap_with_spin_orbit_eV": 2.05, "dimensions_of_bonding": 3, "is_polar": false, "nearest_neighbours_Å": {"Al–Te": 2.63, "Ga–Te": 2.64, "Mg–Te": 2.79}, "neighbours": {"Mg": "4 Te at 2.79 Å [MgTe₄ tetrahedron]", "Ga": "4 Te at 2.64 Å [GaTe₄ tetrahedron, angles 105 to 119°]", "Al": "4 Te at 2.63 Å [AlTe₄ tetrahedron, angles 105 to 112°]", "Te": "1 Al at 2.63 Å, 1 Ga at 2.64 Å and 1 Mg at 2.79 Å"}, "lowest_mixture_of_other_formulas": [{"formula": "MgAl2Te4", "space_group": "I-4", "share_of_atoms": 0.5, "formation_energy_eV_per_atom": -0.688, "structure_is_by_analogy": true}, {"formula": "MgGa2Te4", "space_group": "I-4", "share_of_atoms": 0.5, "formation_energy_eV_per_atom": -0.572, "structure_is_by_analogy": true}], "energy_above_that_mixture_meV_per_atom": 2}, "structure": {"cell": {"a": 6.183, "c": 11.766}, "sites": [["Mg", "2a", 0, 0, 0], ["Ga", "2c", 0, 0.5, 0.25], ["Al", "2b", 0, 0, 0.5], ["Te", "8g", 0.2291, 0.2472, 0.6358]], "relaxed_in": "r²SCAN+rVV10", "before_relaxation": {"source": "a calculated one from the Open Quantum Materials Database", "space_group": "I-4", "cell": {"a": 6.239, "c": 11.961}, "sites": [["Mg", "2a", 0, 0, 0], ["Ga", "2c", 0, 0.5, 0.25], ["Al", "2b", 0, 0, 0.5], ["Te", "8g", 0.2272, 0.2488, 0.6356]]}}, "notes_on_the_results": {"notes": ["Through its 4 Te, Mg shares corners with 4 Ga and 4 Al. Through its 4 Te, Ga shares corners with 4 Mg and 4 Al. Through its 4 Te, Al shares corners with 4 Mg and 4 Ga.", "The formation energy is relative to hcp Mg, α-Ga, fcc Al and trigonal Te.", "No moments survive from a start with parallel spins.", "The band gap is indirect, from Γ to the zone-boundary point k = (0, 0, 1). The least direct gap lies at the zone-boundary point k = (0.5, 0.5, 0). Here k is in the reciprocal axes of the conventional cell."]}, "run_times": {"relaxation_and_ground_state": ["The learned potential PET-MAD, first guess at the structure, which DFT may not use (7 atoms): 13 s on 4 vCPUs (Intel Xeon).", "r²SCAN+rVV10 single point, 3 runs (7 atoms): from 5 s (32 k-points) to 14 s (200 k-points) on 4 vCPUs (AMD EPYC), summing to 31 s.", "r²SCAN+rVV10 relaxation (7 atoms, 36 k-points, 6 steps): 16 s on 4 vCPUs (AMD EPYC).", "r²SCAN+rVV10 single point with band energies, 2 runs (7 atoms, 4×4×4 k-mesh): 11 s (bands at 27 k-points) and 17 s (bands at 62 k-points) on 4 vCPUs (AMD EPYC).", "r²SCAN+rVV10+SOC single point with band energies, 2 runs (7 atoms, 32 k-points): 9 s (bands at 9 k-points) and 10 s (with a search for the band edges over many further k-points) on 16 vCPUs (AMD EPYC).", "Together these used 11 vCPU-minutes."]}}